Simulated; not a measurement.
{"formula": "ScIrGa4", "space_group": "Cmcm", "property": "Bader charges", "method": {"name": "r²SCAN, with Bader's analysis of the density", "program": "our DFT code", "known_error": "In our tests on over 100 crystals, our DFT code's and VASP's mean charges of an element differed by 0.01 e in the median, and by about 0.3 e at most, in perchlorates, where our DFT code's match a calculation with all the electrons."}, "notes": ["Sites are numbered by element in the order of the structure's list, and are given only where an element's atoms differ by 0.05 e or more.", "A Bader charge is not an oxidation state: in a salt it's usually smaller, and in an alloy it also counts how the atoms share the space.", "Our own script averages the atoms' charges, and gives any maximum of the density on a bond between two like atoms of a non-metal or metalloid to those atoms.", "Electrons between the atoms, as in an electride, count as an atom's unless the density has a maximum there.", "The values leave out spin–orbit coupling."], "structure": {"cell": {"a": 4.137, "b": 14.939, "c": 6.599}, "sites": [["Sc", "4c", 0, 0.3682, 0.25], ["Ir", "4c", 0, 0.7201, 0.25], ["Ga", "4a", 0, 0, 0], ["Ga", "4c", 0, 0.5557, 0.25], ["Ga", "8f", 0, 0.177, 0.0457]], "relaxed_in": "r²SCAN", "starting_structure": "a calculated one from the Alexandria database"}, "values": {"mean_charges_e": {"Sc": 1.58, "Ir": -1.63, "Ga": 0.01}, "charges_of_unlike_sites_e": {"Ga1": -0.29, "Ga2": -0.09, "Ga3": 0.22}, "mean_basin_volumes_Å3": {"Sc": 12.0, "Ir": 22.7, "Ga": 16.8}}, "ground_state": {"method": "r²SCAN", "program": "our DFT code", "energy_above_hull_meV_per_atom": 71, "magnetic_order": "none"}, "run_times": {"this_property": ["Our DFT code, r²SCAN single point with Bader charges (12 atoms, 480 k-points): 16 s on 16 vCPUs (AMD EPYC)."]}}